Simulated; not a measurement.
{"formula": "ZrNbO4", "space_group": "I4_1md", "property": "surface energy and work function", "of": {"face": "(1 1 0)", "termination": "2 O, with ZrNb at 0.96 Å beneath it as cut"}, "method": {"name": "r²SCAN on a slab", "program": "dft", "known_error": "In our r²SCAN tests on four faces of Fe and Ni, work functions were 0.25 to 1.0 eV too low, and Fe's mean surface energy matched measurement; other magnets' are untested."}, "notes": ["The slab was started in the crystal's magnetic order, and no other was tried at the face.", "The surface stress is rough: in our test on one face of a metal, it went from 0.8 to 1.9 N/m with the mesh and the thickness.", "The moments are sizes, for each element's outermost atoms, however deep those lie. Each is within a sphere whose radius is about 0.4 of its atom's shortest bond, so a change in that bond at the face changes the value by that alone.", "The cut breaks 6.5 Nb–O (2.05 Å) and 6.5 Zr–O (2.09 Å) bonds per nm², for the two new faces together.", "The slab is bare and stoichiometric. A learned potential (PET-OMat) chose its cut and starting positions, from which r²SCAN relaxed it. A reconstruction may have been missed, and no other thickness was tried.", "The remaining notes are on the crystal's structure and ground state.", "Without a U, r²SCAN can turn an insulating oxide or halide with moments into a metal.", "r²SCAN can give a metal moments that are too large, or that the real one lacks, and can choose the wrong order."], "values": {"surface_energy_J_per_m2": 1.12, "work_function_eV": 3.85, "tensile_surface_stress_averaged_over_directions_N_per_m": 0.7, "outer_atoms_move_out_from_slab_middle_A": {"O": 0.07}, "moment_within_spheres_of_topmost_atoms_μB": {"Nb": 0.16}, "their_moment_within_spheres_in_the_crystal_μB": {"Nb": 0.47}}, "structure": {"cell": {"a": 6.839, "c": 6.364}, "sites": [["Zr", "4a", 0, 0, 0], ["Nb", "4a", 0, 0, 0.4985], ["O", "8b", 0, 0.2996, 0.5155], ["O", "8b", 0, 0.305, 0.0009]], "relaxed_in": "r²SCAN", "starting_structure": "a calculated one from the Alexandria database", "slab": {"atoms": 36, "thickness_A": 14.5, "surface_cell": {"a": 5.79, "b": 5.79, "gamma": 113.3}}}, "ground_state": {"method": "r²SCAN", "program": "dft", "energy_above_hull_meV_per_atom": 95, "magnetic_order": "ferromagnetic"}, "notes_on_the_results": {"notes": ["The remaining notes are on the crystal's structure and ground state.", "Another structure of this formula, one from the Materials Project in space group C2/c, lies 15 meV per atom below the crystal."]}, "run_times": {"this_property": ["The learned potential PET-OMat, first guess at the structure, which DFT may not use (12 atoms): 5 s on 4 vCPUs (AMD EPYC).", "The learned potential PET-OMat, screening and relaxations of candidate slabs, 3 runs (at most 96 atoms): from 51 s (1 face) to 4.4 min (13 faces) on 16 vCPUs (Intel Xeon), summing to 7.6 min.", "r²SCAN relaxation in a fixed cell, 5 runs (spin-polarised, cell with vacuum): from 69 s (36 atoms, 49 k-points, 7 steps) to 26 min (72 atoms, 28 k-points, 24 steps) on 16 vCPUs, summing to 43 min.", "r²SCAN single point, 8 runs (spin-polarised): from 28 s (12 atoms, 1,400 k-points) to 7.2 min (72 atoms, 50 k-points, cell with vacuum) on 16 vCPUs, summing to 19 min.", "Together these used 18 vCPU-hours.", "These runs were for 4 cuts of its faces together."]}}